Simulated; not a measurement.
{"formula": "Ba2LaMnSe5", "space_group": "Cmc2_1", "property": "Bader charges", "method": {"name": "r²SCAN+rVV10, with Bader's analysis of the density", "program": "our DFT code", "known_error": "In our tests on over 100 crystals, our DFT code's and VASP's mean charges of an element differed by 0.01 e in the median, and by about 0.3 e at most, in perchlorates, where our DFT code's match a calculation with all the electrons."}, "notes": ["Sites are numbered by element in the order of the structure's list, and are given only where an element's atoms differ by 0.05 e or more.", "A Bader charge is not an oxidation state: in a salt it's usually smaller, and in an alloy it also counts how the atoms share the space.", "Our own script averages the atoms' charges, and gives any maximum of the density on a bond between two like atoms of a non-metal or metalloid to those atoms.", "The remaining notes are on the crystal's structure and ground state.", "r²SCAN+rVV10 can choose the wrong magnetic order, or give one to a crystal that really has none."], "caution": "The crystal's structure or ground state is in some doubt; see the notes after the results.", "structure": {"cell": {"a": 4.439, "b": 18.279, "c": 13.361}, "sites": [["Ba", "4a", 0, 0.1188, 0], ["Ba", "4a", 0, 0.1277, 0.3445], ["La", "4a", 0, 0.1899, 0.6576], ["Mn", "4a", 0, 0.4554, 0.2596], ["Se", "4a", 0, 0.0211, 0.6787], ["Se", "4a", 0, 0.3076, 0.0099], ["Se", "4a", 0, 0.3252, 0.3172], ["Se", "4a", 0, 0.3462, 0.6725], ["Se", "4a", 0, 0.4942, 0.9238]], "relaxed_in": "r²SCAN+rVV10", "starting_structure": "a calculated one from the Alexandria database"}, "values": {"mean_charges_e": {"Ba": 1.46, "La": 1.83, "Mn": 1.08, "Se": -1.16}, "charges_of_unlike_sites_e": {"Se1": -1.12, "Se2": -1.25, "Se3": -1.19, "Se4": -1.29, "Se5": -0.96}, "mean_basin_volumes_Å3": {"Ba": 27.0, "La": 22.2, "Mn": 13.9, "Se": 36.2}}, "ground_state": {"method": "r²SCAN+rVV10", "program": "our DFT code", "energy_above_hull_meV_per_atom": 76, "magnetic_order": "antiferromagnetic"}, "notes_on_the_results": {"notes": ["The remaining notes are on the crystal's structure and ground state.", "Against the structure on which the magnetic orders were first compared, the lowest one's relaxation strains the crystal by up to 1.6% and shifts atoms by up to 0.12 Å.", "Calculated moments can open a gap as narrow as this crystal's in one that is really a metal, as r²SCAN's do in TaSe₂, though a real gap may also be wider."]}, "run_times": {"this_property": ["Our DFT code, r²SCAN+rVV10 single point with Bader charges (36 atoms, 96 k-points, spin-polarised): 14 min on 16 vCPUs (AMD EPYC)."]}}